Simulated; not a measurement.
{"formula": "Ra2SrSe3", "space_group": "P-3m1", "property": "point defect", "of": {"defect": "Br on Se's site", "site": ["Se", "1b", 0, 0, 0.5]}, "method": {"name": "r²SCAN+rVV10 supercell at one k-point, searched from several starting structures in PBEsol, corrected for its size, and set against HSE06's band edges", "program": "VASP 6.6.1, with our DFT code for the band edges and the permittivity, and pydefect 0.10.1 for the correction", "known_error": "Twenty donors' levels were 0.15 eV from measured ones on average, but the seven deeper than 0.1 eV were 0.4 off and the worst 1.4; formation energies were 0.5 eV off for Schottky and Frenkel pairs, nearly all in halides, and a like calculation of neutral oxygen vacancies was 0.8 eV off."}, "notes": ["The remaining notes are on the crystal's structure and ground state.", "Nearly all the compounds of Ra from which the hull is built are copies of like elements' compounds, so a missing competing phase is likelier than usual.", "The gap in r²SCAN+rVV10 is typically 20 to 30% too narrow, by our tests.", "With spin–orbit coupling a gap in r²SCAN+rVV10 is usually too narrow, so it needn't be nearer the real one than the gap without."], "caution": "Some of these results are doubtful; see the notes after them.", "values": {"host_band_gap_eV": 2.96, "stable_charges": [1, 0], "transition_levels": [{"charges": "+1/0", "above_valence_band_eV": 2.92, "below_conduction_band_eV": 0.04, "kind": "shallow donor"}], "formation_energy_with_fermi_level_at_valence_band_top_eV": {"+1": -2.76, "0": 0.15}, "formation_energy_with_fermi_level_in_mid_gap_eV": -1.28, "growth_for_these_energies": {"favours_the_defect": "most", "chemical_potentials_from_elements_at_0_K_eV": {"Br": -3.77, "Se": -4.5}, "in_equilibrium_with": ["the phases into which the crystal would decompose, in its place", "elemental Ra", "solid RaSe (structure by analogy)", "solid RaBr₂ (structure by analogy)"]}}, "structure": {"cell": {"a": 4.67, "c": 11.512}, "sites": [["Ra", "2d", "1/3", "2/3", 0.3243], ["Sr", "1a", 0, 0, 0], ["Se", "1b", 0, 0, 0.5], ["Se", "2d", "1/3", "2/3", 0.8514]], "relaxed_in": "r²SCAN+rVV10", "starting_structure": "a guess, made by putting other elements into another crystal's structure, with its cell estimated from like compounds, by learned potentials and a fit to DFT's volumes"}, "ground_state": {"method": "r²SCAN+rVV10", "program": "our DFT code", "energy_above_hull_meV_per_atom": 22, "magnetic_order": "none"}, "notes_on_the_results": {"notes": ["Charges from +1 to −1 were calculated, in a supercell of 54 atoms whose images lie 14.0 Å apart. There, at one mean-value k-point, away from Γ, VASP relaxed ten defect structures with PBEsol, and then, with r²SCAN+rVV10, the best at each charge that the defect held. A relaxation stops, often at its first step in the second functional, once it is predicted to gain under 4 meV more in the first or 8 meV in the second, and that gain is counted. One that runs out of steps may have up to 50 meV left. The size correction (after Kumagai and Oba) uses a static permittivity of 11.4 to 11.6 by axis. Of two sites it is on the one that is lowest at a charge of +1, by 0.03 eV in PBEsol. Its other charges were started only there, and on another site its levels may differ.", "Aligned by the mean electrostatic potential, HSE06's valence-band top lies 0.33 eV below r²SCAN+rVV10's, and its conduction-band bottom 0.17 eV above r²SCAN+rVV10's, whose gap is 2.46 eV with the supercell's settings. These values leave out spin–orbit coupling, which narrows the ground state's gap by 0.14 eV. Unless it is said below, a deep level stays put while those edges move, so its depth changes by that edge's shift.", "The level (+1/0) is shallow: no deeper state of its electron was found by a search that began in PBEsol, and a hydrogen-like model with a calculated band mass of 0.42 free-electron masses binds it by roughly 0.043 eV.", "At a charge of +1, it has 6 Ra at 3.49 Å, where Se had 6 Ra at 3.37 Å.", "These energies put the crystal 22 meV per atom above its competing phases of other formulas, which is within the functional's error, so it is taken as level with them, which narrows the chemical potentials' range or fixes them.", "At a charge of −1 the extra electrons spread widely from each of the search's usual starting structures that settled in PBEsol, whose conduction band lies too low. So three distorted starting structures were relaxed again at a k-point where that band lies 0.29 eV higher. None gave a settled structure with those electrons localised in the gap. A DX centre isn't ruled out.", "Br₂ is taken as no richer than at 1000 K and 1 bar, and all else is at 0 K. With the Fermi level less than 2.76 eV above the valence-band top its energy is below zero, so it would form until it had pushed the Fermi level back.", "Only the nearest neighbours are listed, so longer bonds may be left out. HSE06 often makes so wide a gap too narrow, by a few tenths of an eV or, in the widest, by over 2 eV, so levels may lie further from one edge or both than is given, and one just inside the true gap may be missed. The edges' error also passes into the formation energies of charged states, and of those with a shallow or localised carrier."]}, "run_times": {"this_property": ["Our DFT code, r²SCAN single point, 2 runs (6 atoms): 9 s (50 k-points) and 15 s (243 k-points) on 4 vCPUs (Intel Xeon).", "Our DFT code, r²SCAN single point with band energies, 3 runs (6 atoms): from 8 s (72 k-points, bands at 4 k-points) to 17 s (50 k-points, bands at 52 k-points) on 4 vCPUs (Intel Xeon), summing to 38 s.", "Our DFT code, HSE06 single point with band energies (6 atoms, 50 k-points, bands at 1 k-point): 1.7 min on 16 vCPUs (Intel Xeon).", "Our DFT code, r²SCAN DFPT Γ-point phonons, permittivity and Born charges with their ground state (6 atoms, 72 k-points, 72-point k-mesh for the field's response in a reduced basis, 400-point k-mesh for the sum of the electric susceptibility): 3.1 min on 16 vCPUs (Intel Xeon).", "pydefect, finite-size charge corrections, 9 runs: 2 to 3 s each on 4 vCPUs (AMD EPYC), summing to 25 s.", "Its runs, timed or not, include those on the perfect crystal, and any on an element, but not those behind its hull of competing phases."]}}